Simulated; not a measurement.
{"formula": "C14H18Ag2Br4N2", "space_group": "P2_1/c", "property": "spin–orbit splittings at the band edges", "method": {"name": "r²SCAN with spin–orbit coupling", "program": "dft", "known_error": "In our tests on 11 semiconductors with no atom heavier than tellurium, r²SCAN's split-off energies were typically 5% under the measured ones (in Carrier and Wei, arXiv:cond-mat/0403409), while its gaps are usually too narrow, and its spin splittings have had only one test against measurement (Sakano et al., arXiv:1205.3005)."}, "notes": ["The bands, and so the gap, were made self-consistent with spin–orbit coupling, with no atom moved.", "The crystal has an inversion, which with time reversal keeps every level twofold, so no band's spins are split.", "Coordinates of k are in the reciprocal axes of the conventional cell.", "The remaining notes are on the crystal's structure and ground state.", "r²SCAN+rVV10 puts Cu's and Ag's filled d levels too high, so such a compound's gap is typically 0.6 to 1.1 eV too narrow, and can close."], "structure": {"cell": {"a": 8.857, "b": 16.154, "c": 6.846, "beta": 98.35}, "sites": [["Ag", "4e", 0.2261, 0.2469, 0.0989], ["C", "4e", 0.0431, 0.5564, 0.746], ["C", "4e", 0.0747, 0.5162, 0.5562], ["C", "4e", 0.2264, 0.6654, 0.848], ["C", "4e", 0.2645, 0.5346, 0.997], ["C", "4e", 0.3552, 0.6957, 0.9627], ["C", "4e", 0.3923, 0.5626, 0.1179], ["C", "4e", 0.439, 0.644, 0.0999], ["N", "4e", 0.184, 0.5862, 0.8666], ["H", "4e", 0.0081, 0.0113, 0.665], ["H", "4e", 0.0339, 0.1092, 0.782], ["H", "4e", 0.125, 0.5616, 0.4659], ["H", "4e", 0.1556, 0.0348, 0.0897], ["H", "4e", 0.1522, 0.703, 0.7435], ["H", "4e", 0.2225, 0.0285, 0.5001], ["H", "4e", 0.389, 0.7595, 0.9473], ["H", "4e", 0.4525, 0.5205, 0.2251], ["H", "4e", 0.4603, 0.1673, 0.3071], ["Br", "4e", 0.039, 0.1677, 0.3214], ["Br", "4e", 0.3677, 0.1444, 0.8697]], "relaxed_in": "r²SCAN+rVV10", "starting_structure": "a measured one from the Crystallography Open Database"}, "values": {"r²SCAN_gap_without_the_coupling_eV": 2.06, "r²SCAN_gap_with_the_coupling_eV": 2.01, "valence_top_at": "near k = (0.08, 0, 0.08)", "conduction_bottom_at": "near k = (0.46, 0, −0.48)", "valence_spin_splitting_meV": 0, "valence_spin_splitting_coefficient_α_eV_Å": 0, "conduction_spin_splitting_meV": 0, "conduction_spin_splitting_coefficient_α_eV_Å": 0}, "ground_state": {"method": "r²SCAN+rVV10", "program": "dft", "energy_above_hull_meV_per_atom": 157, "magnetic_order": "none"}, "notes_on_the_results": {"notes": ["Without the coupling, neither edge is a threefold level that lies clear of the other bands, so no split-off energy is given.", "The remaining notes are on the crystal's structure and ground state.", "Its volume ends 5% smaller than in the measured structure from which it began. The calculation leaves out thermal and zero-point expansion."]}, "run_times": {"this_property": ["r²SCAN single point, 2 runs (80 atoms): 11 s (12 k-points) and 23 s (48 k-points) on 16 vCPUs (AMD EPYC).", "r²SCAN single point with band energies, 3 runs (80 atoms, 12 k-points): from 19 s (bands at 15 k-points) to 32 s (bands at 49 k-points) on 16 vCPUs, summing to 75 s.", "r²SCAN+SOC single point with band energies (80 atoms, 12 k-points, with a search for the band edges over many further k-points): 49 s on 16 vCPUs (AMD EPYC).", "Together these used 42 vCPU-minutes."]}}